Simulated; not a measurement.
{"formula": "K2Nb3Cl9", "space_group": "C2/m", "property": "band gap", "method": {"name": "HSE06, without phonons or spin–orbit coupling, but for the values that name the coupling", "program": "dft", "known_error": "We have no test on such crystals, and in our tests on other compounds of early transition metals HSE06 was usually wider than the measured gap, mostly an edge of absorption, by 0.4 to 1.0 eV."}, "notes": ["Coordinates of k are in the reciprocal axes of the conventional cell."], "values": {"band_gap_eV": 1.53, "gap_type": "indirect", "valence_top_at": "zone-boundary point k = (0, 0, 0.5)", "conduction_bottom_at": "Γ", "least_direct_gap_eV": 1.56, "least_direct_gap_at": "Γ", "band_gap_with_spin_orbit_eV": 1.52}, "structure": {"cell": {"a": 10.08, "b": 16.279, "c": 9.381, "beta": 115.42}, "sites": [["K", "8j", 0.1026, 0.1611, 0.3197], ["Nb", "4i", 0.3835, 0, 0.1364], ["Nb", "8j", 0.1375, 0.4105, 0.1433], ["Cl", "4g", 0, 0.2878, 0], ["Cl", "4i", 0.172, 0, 0.6632], ["Cl", "4i", 0.237, 0, 0.3023], ["Cl", "8j", 0.0253, 0.3937, 0.3274], ["Cl", "8j", 0.1892, 0.2026, 0.6737], ["Cl", "8j", 0.2002, 0.1068, 0.9915]], "relaxed_in": "r²SCAN+rVV10", "starting_structure": "a calculated one from the Materials Project"}, "ground_state": {"method": "r²SCAN+rVV10", "program": "dft", "energy_above_hull_meV_per_atom": 0, "band_gap_eV": 1.17, "magnetic_order": "none"}, "notes_on_the_results": {"notes": ["The gap with spin–orbit coupling is HSE06's, less the 0.01 eV that the coupling takes from the gap in r²SCAN on this structure."]}, "run_times": {"this_property": ["HSE06 single point with band energies (28 atoms, 3×3×3 k-mesh, bands at 6 k-points): 40 s on 32 vCPUs (AMD EPYC).", "r²SCAN single point, 2 runs (28 atoms): 17 s (20 k-points) and 47 s (4×4×4 k-mesh) on 4 vCPUs.", "r²SCAN single point with band energies, 3 runs (28 atoms, 20 k-points): from 17 s (bands at 10 k-points) to 59 s (bands at 58 k-points) on 4 vCPUs, summing to 99 s.", "r²SCAN+SOC single point with band energies (28 atoms, 20 k-points, with a search for the band edges over many further k-points): 62 s on 16 vCPUs (AMD EPYC).", "Together these used 49 vCPU-minutes.", "Of these, the runs added for a study of the band edges with spin–orbit coupling (methods run: r²SCAN, r²SCAN+SOC) used 27 vCPU-minutes.", "A calculation may also rest on runs that weren't added for it."]}}